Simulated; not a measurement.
{"formula": "Sn4Bi2P", "space_group": "R-3m", "property": "relaxed structure and formation energy", "method": {"name": "r²SCAN+rVV10", "program": "dft"}, "notes": ["A learned potential took the relaxation's first steps, and DFT finished it. No distortion of lower symmetry was looked for, except any that an order of spins or orbitals brings, so the crystal may be unstable against one.", "The hull is built from a list of measured and predicted phases of these elements, in the same method. Most of those were relaxed by a learned potential and then loosely by DFT, which in a few left the potential's cell as it was.", "Without spin–orbit coupling, which lowers free atoms of Tl, Pb, Bi and Po, the cohesive energy is too high.", "The states at the Fermi level are averaged over about 0.1 eV.", "A label such as Sn1 counts that element's sites, in the structure's order.", "Our list of phases has no other structure of this formula, so none was compared."], "structure": {"cell": {"a": 4.273, "c": 37.479}, "sites": [["Sn", "6c", 0, 0, 0.14], ["Sn", "6c", 0, 0, 0.2957], ["Bi", "6c", 0, 0, 0.4278], ["P", "3a", 0, 0, 0]], "relaxed_in": "r²SCAN+rVV10", "before_relaxation": {"source": "a calculated one from the Open Quantum Materials Database", "space_group": "R-3m", "cell": {"a": 4.336, "c": 38.308}, "sites": [["Sn", "6c", 0, 0, 0.1396], ["Sn", "6c", 0, 0, 0.2971], ["Bi", "6c", 0, 0, 0.4279], ["P", "3a", 0, 0, 0]]}}, "values": {"formation_energy_eV_per_atom": 0.071, "energy_above_hull_meV_per_atom": 89, "cohesive_energy_eV_per_atom": 3.14, "band_gap_eV": 0.0, "states_at_fermi_level_per_eV_per_atom": 0.36, "unenhanced_sommerfeld_coefficient_mJ_per_K2_per_mol_of_atoms": 0.84, "density_g_per_cm3": 7.77, "volume_Å3_per_atom": 28.22, "magnetic_order": "none", "formation_energy_with_spin_orbit_eV_per_atom": 0.077, "band_gap_with_spin_orbit_eV": 0.0, "states_at_fermi_level_with_spin_orbit_per_eV_per_atom": 0.34, "dimensions_of_bonding": 3, "is_polar": false, "nearest_neighbours_Å": {"Sn–P": 2.84, "Sn–Bi": 3.0}, "neighbours": {"Sn1": "3 Bi at 3.00 Å and 3 Sn at 3.17 Å", "Sn2": "3 P at 2.84 Å and 3 Bi at 3.26 Å", "Bi": "6 Sn (3 at 3.00 and 3 at 3.26 Å) [octahedron, angles 82 to 93°]", "P": "6 Sn at 2.84 Å [PSn₆ octahedron, angles 83 to 97°]"}, "lowest_mixture_of_other_formulas": [{"formula": "Sn", "share_of_atoms": 0.429}, {"formula": "SnP", "space_group": "P-3", "share_of_atoms": 0.286, "formation_energy_eV_per_atom": -0.064, "structure_is_from": "our own calculations"}, {"formula": "Bi", "share_of_atoms": 0.286}], "energy_above_that_mixture_meV_per_atom": 89}, "notes_on_the_results": {"notes": ["The values with spin–orbit coupling rest on a further run, with no atom moved. All the others leave it out. The coupling's change in the states at the Fermi level is only rough, above all near a band's edge, since its tetrahedra aren't corrected for the bands' curvature.", "Through its 3 P, Sn2 shares edges with 3 Sn, and corners with 9 Sn (Sn–P–Sn 97 to 180°). That count leaves out Bi.", "The formation energy is relative to grey Sn, rhombohedral Bi and black P (measured enthalpies usually start from red P or else from white P, which lies higher).", "No moments survive from a start with parallel spins."], "on_the_method": {"known_error": "On compounds with a large volume per atom in our tests, it missed measured formation enthalpies by 0.06 eV per atom and volumes by 1.7% on average. Its competing phases and elements may have used any of our builds. Put on one zero, their energies agreed within 0.13 meV per atom in nine of ten, but about one magnetic run in fifty ended in another state."}}, "run_times": {"relaxation_and_ground_state": ["The learned potential PET-MAD, first guess at the structure, which DFT may not use (7 atoms): 10 s on 4 vCPUs (AMD EPYC).", "r²SCAN+rVV10 single point, 4 runs (7 atoms): from 8 s (169 k-points, light settings) to 22 s (578 k-points) on 4 vCPUs (Intel Xeon), summing to 57 s.", "r²SCAN+rVV10 relaxation (7 atoms, 196 k-points, 5 steps): 6 s on 16 vCPUs (Intel Xeon).", "r²SCAN+rVV10 single point with band energies (7 atoms, 338 k-points, bands at 144 k-points): 15 s on 16 vCPUs (Intel Xeon).", "r²SCAN+rVV10 single point with density of states (7 atoms, 98 k-points, 784-point k-mesh for the density of states): 28 s on 4 vCPUs (Intel Xeon).", "r²SCAN+rVV10+SOC single point with density of states (7 atoms, 98 k-points, 784-point k-mesh for the density of states): 18 s on 16 vCPUs (Intel Xeon).", "Together these used 17 vCPU-minutes."]}}